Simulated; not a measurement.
{"formula": "CaLaCrWO6", "space_group": "Pc", "property": "electric field gradients and quadrupole couplings", "method": {"name": "r²SCAN+U (U = 1 eV on Cr and 3 eV on W)", "program": "dft", "known_error": "In our tests on 74 crystals, none a known magnet or with a U, 83 quadrupole couplings lay typically 10% from the measured ones, but small ones can be far off, and in four salts with nearly degenerate d orbitals Fe's Mössbauer splittings were mostly 1.6 to 3 times too large."}, "notes": ["The gradients are for atoms at rest. Vzz is the tensor's principal value of largest size. A coupling is the size of eQVzz/h, for the isotope's tabulated quadrupole moment Q (Stone, IAEA, INDC(NDS)-0833, 2021). A site's number counts its element's sites in the structure's order.", "Spin–orbit coupling is left out, which can move the gradients at and beside W. In our tests it moved some heavy elements' by next to nothing, and Bi's in Bi₂Se₃ by over half.", "We haven't compared a gradient at W with measurement, so the known error doesn't cover it.", "The gradients are those of the magnetic state, whose order, uneven filling of the orbitals or slight distortion can give a site a gradient or an asymmetry that the structure's symmetry forbids. Where it makes a site's atoms differ, the largest is given. An NQR line leaves out the hyperfine field of that order, which would split it.", "The remaining notes are on the crystal's structure and ground state.", "The gap in r²SCAN+U may be too narrow, but a U on Mo or W can also open a gap in a crystal that is really a metal.", "The magnetic orders were compared without spin–orbit coupling, which is strong on W, and can change which is lowest.", "r²SCAN+U can choose the wrong magnetic order, or give one to a crystal that really has none."], "caution": "The crystal's structure or ground state is in some doubt; see the notes after the results.", "values": {"sites": {"Ca": {"Vzz_1e21_V_per_m2": -1.96, "asymmetry": 0.35, "isotope": "43Ca", "quadrupole_coupling_size_MHz": 1.93, "highest_NQR_line_MHz": 0.409}, "La": {"Vzz_1e21_V_per_m2": -9.84, "asymmetry": 0.71, "Vzz_axis": "at 39° to its shortest bond (to O)", "isotope": "139La", "quadrupole_coupling_size_MHz": 49.0, "highest_NQR_line_MHz": 9.95}, "Cr": {"Vzz_1e21_V_per_m2": -2.35, "asymmetry": 0.74, "isotope": "53Cr", "quadrupole_coupling_size_MHz": 8.52, "highest_NQR_line_MHz": 4.63}, "W": {"Vzz_1e21_V_per_m2": -19.6, "asymmetry": 0.28}, "O1": {"Vzz_1e21_V_per_m2": 4.73, "asymmetry": 0.54, "isotope": "17O", "quadrupole_coupling_size_MHz": 2.93, "highest_NQR_line_MHz": 0.836}, "O2": {"Vzz_1e21_V_per_m2": 4.59, "asymmetry": 0.53, "isotope": "17O", "quadrupole_coupling_size_MHz": 2.84, "highest_NQR_line_MHz": 0.813}, "O3": {"Vzz_1e21_V_per_m2": 5.43, "asymmetry": 0.14, "isotope": "17O", "quadrupole_coupling_size_MHz": 3.36, "highest_NQR_line_MHz": 1.0}, "O4": {"Vzz_1e21_V_per_m2": 4.12, "asymmetry": 0.77, "isotope": "17O", "quadrupole_coupling_size_MHz": 2.55, "highest_NQR_line_MHz": 0.7}, "O5": {"Vzz_1e21_V_per_m2": 4.49, "asymmetry": 0.33, "isotope": "17O", "quadrupole_coupling_size_MHz": 2.78, "highest_NQR_line_MHz": 0.817}, "O6": {"Vzz_1e21_V_per_m2": 5.22, "asymmetry": 0.4, "isotope": "17O", "quadrupole_coupling_size_MHz": 3.23, "highest_NQR_line_MHz": 0.942}}}, "structure": {"cell": {"a": 5.516, "b": 5.611, "c": 9.573, "beta": 125.83}, "sites": [["Ca", "2a", 0, 0.2012, 0], ["La", "2a", 0.4799, 0.288, 0.5045], ["Cr", "2a", 0.7369, 0.2498, 0.2512], ["W", "2a", 0.2386, 0.2502, 0.7524], ["O", "2a", 0.0652, 0.0363, 0.2915], ["O", "2a", 0.3999, 0.4574, 0.2082], ["O", "2a", 0.4893, 0.0309, 0.707], ["O", "2a", 0.5773, 0.2659, 1.003], ["O", "2a", 0.909, 0.227, 0.4996], ["O", "2a", 0.9831, 0.4636, 0.7997]], "relaxed_in": "r²SCAN+U (U = 1 eV on Cr and 3 eV on W)", "starting_structure": "a calculated one from the Alexandria database"}, "ground_state": {"method": "r²SCAN+U", "program": "dft", "energy_above_hull_meV_per_atom": 74, "magnetic_order": "ferrimagnetic"}, "notes_on_the_results": {"notes": ["The remaining notes are on the crystal's structure and ground state.", "The lowest calculated mixture of competing phases rests on the fitted energy of W, with which that metal's compounds are usually off by 0.1 eV for each of its atoms, and seldom by over 0.3. Alloys and other metal-rich compounds of W are left out in r²SCAN+U, and one of them might lower the mixture.", "In rougher runs, whose k-points may differ, another magnetic order lies only 2.5 meV per Cr or W atom above the one that is given, and has a gap in r²SCAN+U that is about 0.5 eV wider.", "The electrons with a U may settle in several states, and this is the lowest that a search found in this cell."]}, "run_times": {"this_property": ["r²SCAN+U single point with electric field gradients (20 atoms, 150 k-points, spin-polarised): 68 s on 16 vCPUs (AMD EPYC)."]}}